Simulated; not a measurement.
{"material": "amorphous SiO₂/largely crystalline HfO₂ with an oxide layer of 50% Ca and 50% Na", "family": "dipole layers between amorphous silica and largely crystalline hafnia", "design": {"dopant": "Na", "codopant": "Ca", "share": 50}, "added_cations_1e14_per_cm2": {"Ca": 3.63, "Na": 3.63}, "method": "Learned potentials made this structure. NEP89 quenched the two films, and PET-MAD relaxed them, and then, with every mass set to 25 u, melted the middle of the stack at 5000 K, held it at 3200 K for 4.5 ps, cooled it to 1400 K in 9 ps and then to 100 K, and relaxed it. r²SCAN at 500 eV (PAW, Γ point, dipole correction) then relaxed it for up to 12 steps, towards 0.12 eV/Å. Atoms tagged 0 stayed where the potentials put them, and those tagged 2 moved as one body. The undoped stacks' and crystalline oxides' values were calculated beforehand in the DFT code, with the same PAW files. A threshold shift is the vacuum step of a blank, which is the same stack with a layer of HfO₂, less this stack's.", "check_against_measurements": "This method missed its check: for six elements, differences between mean shifts were 0.32 V off, where 0.25 was allowed and predicting no change gives 0.44. That supports a large change's direction, and not its size. The other quantities are unchecked. No measured shift was compared for Ca. No measured shift was compared for Na.", "limits": "There is no silicon channel, gate metal or fixed charge, and the layer was put at the interface by hand. The potentials have no explicit long-range electrostatics. PET-MAD's energies favour large dipoles more than r²SCAN's do, so it probably exaggerates differences between layers. The slab's free faces can set its gap. The melt's height is fixed by an assumed volume for each oxide, which the added thickness mostly repeats.", "note": "This is one small glass. Its step scatters from glass to glass by 0.6 to 1.2 V, depending on the layer, so only the mean of many is a prediction. A state's shares are as the DFT code divides it among the atoms, and another division would give other shares.", "zero_of_the_shifts": "The blank only adds HfO₂ to HfO₂, which should shift nothing, yet its vacuum step lies 0.26 ± 0.05 V from that of the stack with no layer, for an unknown cause. So the zero of these shifts is unsure by about that much, and those from the blank were mostly more negative than the measured ones.", "threshold_shift_of_all_cells_V": {"mean": -1.185, "standard_error": 0.087, "cells": 128, "mean_from_the_stack_with_no_layer": -0.92}, "r2SCAN": {"vacuum_step_hafnia_less_silica_eV": -1.586, "slab_gap_eV": 4.062, "highest_filled_state_shares": {"O": 0.94, "Si": 0.03, "Hf": 0.01, "Na": 0.01, "Ca": 0.01}, "lowest_empty_state_shares": {"O": 0.39, "Si": 0.0, "Hf": 0.61, "Na": 0.0, "Ca": 0.0}, "threshold_shift_V": 0.158, "largest_force_left_eV_per_angstrom": 0.095, "dopants": {"Ca": {"effective_coordination_number": 4.61, "oxygen_bond_angstrom": 2.336, "share_of_its_oxygens_on_Si": 0.5, "share_of_its_oxygens_on_Hf": 0.61}, "Na": {"effective_coordination_number": 3.86, "oxygen_bond_angstrom": 2.378, "share_of_its_oxygens_on_Si": 0.59, "share_of_its_oxygens_on_Hf": 0.53}}, "Si_O_Si_bridges": 43, "oxygens_on_one_Si": 11, "O_O_bonds": 0}, "structure_from_the_learned_potentials": {"cell_angstrom": [10.5, 10.5, 28.0], "elements": "O Si Si Si O O O Si O O O Si Si O Si O Si Si Si O Si O O Si O O O Si Si O O O O O Si O O Si O O Si O O O O Si O O Si O O O O Si O Si O O O Si Si O O Si O O O O O O O O O O O O O O O Hf O O O Hf O O O Hf O O Hf O Hf O O O O Hf O O O Hf O O Hf O O Hf Hf Hf O O O Hf O Hf O O O O O Hf Hf Hf Hf O O O Hf Hf O O Hf O O O Hf Hf Hf O Hf O O O Na Ca Ca O O O O O Ca Na Ca O Na Na", "tags": "00111100000110111001000110100110001110100111110011010100111110001101111012212111111212121221211121122221122121122121221212122111122212221121222111111111111111", "positions_angstrom": [[3.377, 3.662, 5.68], [4.443, 4.417, 6.663], [7.237, 6.612, 8.876], [5.446, 3.115, 13.047], [8.137, 6.031, 12.7], [2.031, 5.443, 12.079], [4.053, 10.207, 8.128], [3.452, 9.07, 7.125], [10.32, 10.194, 5.493], [0.429, 7.787, 6.776], [9.6, 4.135, 6.991], [4.888, 7.164, 13.931], [4.212, 0.153, 9.684], [0.727, 4.237, 5.036], [7.886, 6.254, 14.316], [4.818, 7.381, 12.374], [0.499, 9.426, 12.693], [1.226, 7.245, 8.125], [0.24, 4.218, 8.11], [3.846, 3.502, 13.046], [5.361, 7.169, 6.608], [0.87, 9.965, 7.948], [9.397, 2.346, 5.002], [9.663, 8.574, 9.902], [0.106, 1.486, 9.898], [4.699, 8.564, 6.221], [6.819, 5.807, 10.234], [9.644, 3.925, 5.404], [10.428, 0.563, 8.623], [9.953, 9.86, 13.817], [9.308, 9.923, 9.121], [4.219, 6.012, 6.541], [7.773, 5.666, 7.635], [6.551, 6.678, 5.616], [0.978, 1.908, 12.668], [6.2, 4.417, 12.457], [10.188, 3.836, 9.564], [0.819, 9.331, 6.448], [5.722, 2.721, 14.567], [2.749, 7.837, 7.963], [1.814, 3.294, 5.882], [8.466, 7.535, 9.481], [3.665, 1.717, 9.668], [3.518, 9.635, 10.674], [8.201, 4.915, 15.259], [2.806, 4.077, 11.861], [6.019, 4.172, 6.271], [0.948, 5.666, 8.221], [6.535, 1.68, 10.545], [5.835, 0.32, 10.01], [9.992, 1.498, 7.37], [10.041, 8.836, 11.466], [1.41, 1.772, 5.472], [4.356, 3.173, 9.531], [2.364, 9.515, 5.997], [7.235, 5.285, 6.126], [6.37, 6.8, 14.546], [1.885, 2.778, 11.63], [0.589, 7.777, 9.528], [9.479, 2.637, 10.616], [7.394, 5.055, 11.575], [4.112, 3.984, 8.188], [5.928, 7.349, 8.136], [10.37, 1.303, 5.788], [8.543, 4.019, 11.21], [9.957, 2.311, 12.197], [1.483, 3.366, 7.48], [8.123, 1.698, 10.361], [3.924, 6.036, 14.655], [5.954, 2.961, 9.725], [3.798, 4.241, 10.598], [8.346, 4.826, 5.009], [2.888, 1.719, 16.998], [3.32, 5.429, 21.18], [10.318, 0.178, 21.177], [10.24, 6.545, 17.404], [6.818, 7.957, 20.99], [5.016, 7.13, 19.15], [2.897, 7.074, 17.114], [3.163, 8.111, 18.825], [4.148, 8.462, 14.679], [1.474, 3.964, 19.034], [1.225, 2.433, 14.166], [10.319, 3.955, 22.566], [1.339, 9.215, 18.947], [8.567, 2.662, 22.937], [7.19, 6.943, 17.144], [1.569, 1.292, 21.46], [5.943, 1.848, 12.101], [5.068, 7.914, 22.945], [3.32, 3.954, 22.563], [7.169, 1.928, 17.162], [5.07, 1.291, 21.46], [1.15, 9.109, 16.028], [1.583, 6.669, 19.305], [10.313, 1.123, 17.436], [3.317, 2.703, 20.976], [8.316, 0.322, 17.707], [6.552, 4.548, 17.794], [1.573, 5.102, 22.997], [3.319, 0.176, 21.174], [8.569, 6.547, 21.477], [1.568, 2.661, 22.93], [6.707, 9.786, 18.342], [1.49, 5.376, 17.491], [8.569, 10.358, 22.994], [10.32, 5.431, 21.184], [10.357, 7.846, 18.91], [10.318, 9.211, 22.572], [1.698, 0.134, 17.502], [1.637, 1.429, 19.278], [5.069, 2.66, 22.932], [10.311, 2.707, 20.979], [8.501, 5.342, 17.383], [5.069, 5.101, 22.995], [9.613, 9.024, 15.53], [10.31, 7.958, 20.991], [8.566, 7.915, 22.952], [8.979, 7.338, 14.792], [6.818, 2.705, 20.977], [8.265, 0.001, 15.716], [8.568, 1.294, 21.462], [6.897, 2.956, 18.856], [5.071, 6.543, 21.473], [6.82, 3.954, 22.565], [3.536, 9.731, 17.84], [5.041, 2.061, 19.175], [8.71, 4.038, 18.974], [6.85, 7.91, 18.802], [3.319, 9.21, 22.569], [6.821, 5.43, 21.182], [1.57, 10.357, 22.991], [10.338, 2.777, 18.729], [5.068, 10.356, 22.992], [1.566, 7.915, 22.944], [8.571, 5.103, 22.998], [2.354, 7.473, 15.098], [3.164, 2.791, 18.715], [6.819, 9.209, 22.571], [10.341, 4.015, 17.044], [1.569, 6.544, 21.474], [6.82, 0.176, 21.177], [3.317, 7.954, 20.988], [8.545, 6.852, 19.384], [4.082, 9.976, 12.816], [5.067, 5.872, 16.758], [7.804, 2.23, 15.05], [1.327, 0.311, 12.397], [9.286, 9.027, 17.708], [3.369, 4.336, 17.363], [1.561, 8.267, 13.206], [8.547, 1.521, 19.372], [3.005, 3.388, 15.205], [5.123, 0.578, 17.146], [2.991, 7.466, 11.224], [1.506, 5.671, 15.455], [10.472, 4.352, 14.584], [10.426, 5.62, 11.18]]}, "structure_after_r2SCAN": {"cell_angstrom": [10.5, 10.5, 28.0], "elements": "O Si Si Si O O O Si O O O Si Si O Si O Si Si Si O Si O O Si O O O Si Si O O O O O Si O O Si O O Si O O O O Si O O Si O O O O Si O Si O O O Si Si O O Si O O O O O O O O O O O O O O O Hf O O O Hf O O O Hf O O Hf O Hf O O O O Hf O O O Hf O O Hf O O Hf Hf Hf O O O Hf O Hf O O O O O Hf Hf Hf Hf O O O Hf Hf O O Hf O O O Hf Hf Hf O Hf O O O Na Ca Ca O O O O O Ca Na Ca O Na Na", "tags": "00111100000110111001000110100110001110100111110011010100111110001101111012212111111212121221211121122221122121122121221212122111122212221121222111111111111111", "positions_angstrom": [[3.377, 3.662, 5.68], [4.443, 4.417, 6.663], [7.222, 6.614, 8.86], [5.294, 3.254, 13.034], [8.057, 6.146, 12.615], [1.899, 5.564, 11.949], [4.053, 10.207, 8.128], [3.452, 9.07, 7.125], [10.32, 10.194, 5.493], [0.429, 7.787, 6.776], [9.6, 4.135, 6.991], [4.702, 7.297, 13.848], [4.127, 0.196, 9.68], [0.727, 4.237, 5.036], [7.736, 6.458, 14.202], [4.6, 7.508, 12.296], [0.384, 9.598, 12.629], [1.226, 7.245, 8.125], [0.24, 4.218, 8.11], [3.716, 3.671, 12.965], [5.361, 7.169, 6.608], [0.87, 9.965, 7.948], [9.397, 2.346, 5.002], [9.626, 8.602, 9.85], [0.026, 1.474, 9.917], [4.699, 8.564, 6.221], [6.744, 5.832, 10.2], [9.644, 3.925, 5.404], [10.428, 0.563, 8.623], [9.78, 10.054, 13.688], [9.266, 9.923, 9.028], [4.219, 6.012, 6.541], [7.773, 5.666, 7.635], [6.551, 6.678, 5.616], [0.922, 2.051, 12.644], [6.127, 4.516, 12.462], [10.143, 3.83, 9.549], [0.819, 9.331, 6.448], [5.471, 2.914, 14.583], [2.749, 7.837, 7.963], [1.814, 3.294, 5.882], [8.456, 7.524, 9.478], [3.594, 1.759, 9.645], [3.343, 9.719, 10.636], [8.05, 5.153, 15.178], [2.687, 4.202, 11.766], [6.019, 4.172, 6.271], [0.948, 5.666, 8.221], [6.457, 1.713, 10.623], [5.724, 0.355, 10.122], [9.992, 1.498, 7.37], [9.999, 8.958, 11.388], [1.41, 1.772, 5.472], [4.304, 3.205, 9.541], [2.364, 9.515, 5.997], [7.235, 5.285, 6.126], [6.202, 6.938, 14.402], [1.784, 2.892, 11.548], [0.562, 7.792, 9.512], [9.404, 2.657, 10.611], [7.318, 5.109, 11.544], [4.112, 3.984, 8.188], [5.928, 7.349, 8.136], [10.37, 1.303, 5.788], [8.45, 4.062, 11.174], [9.888, 2.41, 12.196], [1.483, 3.366, 7.48], [8.045, 1.698, 10.429], [3.733, 6.198, 14.608], [5.891, 2.987, 9.789], [3.718, 4.321, 10.537], [8.346, 4.826, 5.009], [2.678, 2.048, 16.91], [3.064, 5.82, 21.072], [10.063, 0.57, 21.068], [10.004, 6.859, 17.306], [6.563, 8.348, 20.881], [4.775, 7.478, 19.042], [2.665, 7.378, 17.036], [2.911, 8.455, 18.72], [4.011, 8.614, 14.612], [1.232, 4.293, 18.941], [1.197, 2.619, 14.117], [10.064, 4.346, 22.457], [1.096, 9.554, 18.82], [8.312, 3.053, 22.828], [6.958, 7.263, 17.044], [1.314, 1.683, 21.351], [5.87, 1.952, 12.179], [4.813, 8.305, 22.837], [3.064, 4.345, 22.454], [6.963, 2.244, 17.037], [4.816, 1.682, 21.351], [0.931, 9.395, 15.926], [1.334, 7.015, 19.207], [10.089, 1.447, 17.325], [3.062, 3.094, 20.868], [8.1, 0.644, 17.579], [6.317, 4.852, 17.661], [1.318, 5.493, 22.888], [3.064, 0.567, 21.065], [8.314, 6.938, 21.368], [1.313, 3.052, 22.822], [6.485, 10.118, 18.226], [1.263, 5.686, 17.406], [8.314, 10.749, 22.885], [10.065, 5.822, 21.076], [10.114, 8.174, 18.798], [10.063, 9.602, 22.464], [1.469, 0.462, 17.379], [1.393, 1.766, 19.172], [4.814, 3.052, 22.823], [10.056, 3.098, 20.87], [8.272, 5.649, 17.261], [4.814, 5.492, 22.887], [9.399, 9.29, 15.423], [10.055, 8.349, 20.882], [8.311, 8.306, 22.843], [8.76, 7.6, 14.686], [6.562, 3.096, 20.869], [8.087, 0.302, 15.589], [8.313, 1.686, 21.354], [6.662, 3.272, 18.728], [4.816, 6.934, 21.365], [6.565, 4.345, 22.456], [3.307, 10.052, 17.715], [4.807, 2.381, 19.092], [8.469, 4.369, 18.854], [6.616, 8.249, 18.689], [3.064, 9.601, 22.46], [6.566, 5.821, 21.073], [1.315, 10.748, 22.882], [10.102, 3.102, 18.617], [4.813, 10.748, 22.883], [1.311, 8.306, 22.835], [8.316, 5.494, 22.889], [2.176, 7.718, 15.021], [2.93, 3.117, 18.616], [6.564, 9.6, 22.463], [10.123, 4.319, 16.948], [1.314, 6.935, 21.365], [6.565, 0.568, 21.068], [3.062, 8.346, 20.88], [8.304, 7.212, 19.289], [3.986, 10.04, 12.749], [4.831, 6.213, 16.726], [7.591, 2.459, 14.914], [1.272, 0.455, 12.397], [9.056, 9.347, 17.593], [3.161, 4.67, 17.313], [1.417, 8.434, 13.163], [8.307, 1.851, 19.257], [2.931, 3.697, 15.139], [4.895, 0.909, 17.007], [2.797, 7.583, 11.126], [1.296, 5.937, 15.372], [10.337, 4.487, 14.546], [10.301, 5.643, 11.103]]}, "run_times": ["melt and quench of 2 cells with the learned potential PET-MAD, 64 runs (158 atoms): 2,185 to 5,118 s each on 4 vCPUs (AMD EPYC, Intel Xeon).", "r²SCAN relaxation, 128 runs (158 atoms): 114 to 1,376 s each on 16 vCPUs (AMD EPYC, Intel Xeon).", "HSE06 single point, 4 runs (158 atoms): 381 to 628 s each on 16 vCPUs (AMD EPYC)."]}